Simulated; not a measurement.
{"fragment": "AlBr3", "formula": "AlBr3", "face": "Mo(110)", "about": "Part of a network of reactions for the thermal atomic layer deposition of Mo on itself. The slab was cut from the crystal at rev-vdW-DF2's lattice (a = 3.149 Å), and is 6.7 Å thick, with its lowest 50% of atoms held. In rev-vdW-DF2's tests of this slab with Cl, CO and an adatom, a finer k-mesh than the energies' moved an energy of adsorption by up to 0.03 eV (1.5%), a wider cell (where the site was the same) by 0.02 eV (0.8%), and more held layers by 0.02 eV (0.9%), where the percentages are of those energies' mean size. ", "method": "Plane-wave PAW DFT. rev-vdW-DF2 made the structures and vibrations, from starts that learned potentials proposed, and r²SCAN+rVV10, optB88-vdW and RPBE are single points on those structures. optB88-vdW is close kin to rev-vdW-DF2, so their agreement shows little, and RPBE has no dispersion, so it binds large fragments too weakly. A star marks what is adsorbed. Each fragment is alone in its cell on a clean face, where a film that grows is crowded and rough. Energies are electronic, with no zero-point energy unless they say so. The slab is Mo64, with its lowest 32 atoms held, in a cell of 1.12 nm² by 25 Å, with a dipole correction. Its k-mesh is 2×2 shifted for structures and 3×3 for energies, which are extrapolated from a Gaussian smearing of 0.2 eV. Each energy had a search for lower electronic states. rev-vdW-DF2's also tested for a magnet, and the other methods have spin only where it found one. Free molecules and solids were relaxed in rev-vdW-DF2 too, in cells and meshes of their own, and each method has one cutoff for them and the slab. Atoms count as bonded within 1.22 times the sum of their covalent radii plus 0.1 Å, and hollows of different stacking aren't told apart. Wavenumbers are with the slab held still, so by the reduced mass the stretch of a bond to one of its atoms is too low, by up to about half where that atom is much the lighter.", "search": "The learned potential PET-MAD relaxed 112 starts, which were made by docking it at random sites. It then tried 64 changes to the lowest. Another learned potential relaxed 144 more starts. DFT relaxed 4 of the proposed structures.", "known_errors": ["Against 9 binding energies of H, O and small molecules on Ru, Rh and Ir, derived from measurements, the mean absolute error was 0.33 eV (29% of the mean size) in rev-vdW-DF2, 0.49 (43%) in r²SCAN+rVV10, 0.33 (29%) in optB88-vdW and 0.29 (25%) in RPBE. In rev-vdW-DF2, all of them were too strong. RPBE's error is mostly that of NH₃ and two alkanes, which it binds too weakly or not at all. In rev-vdW-DF2, 7 differences between them of over 0.2 eV (0.61 on average) were 25% off, and 100% had the right sign. So rev-vdW-DF2 missed our pass mark (0.2 eV and 25%, with differences under 50% off and 85% right in sign). Trends between faces are barely tested. No measured case had a halogen, a precursor or a large ligand, or was on Mo or a compound.", "In all 26 whole reactions that were checked against tabulated enthalpies (of metal halides, carbonyls and RuO₄), all four methods put the way from the gaseous precursor to the film too far uphill, by a mean 1.6 to 1.9 eV a molecule (47% to 57% of the mean size). Their spread doesn't show this error, and how it's shared among the steps is unknown.", "A random 75 early fragments were searched again, about three times as hard and from another seed. In rev-vdW-DF2 that found a state over 0.1 eV lower (3% of a mean formation energy) in 6 of them, by at most 0.8 eV. The larger ones among them had had about 50 to 65 starts on PET-MAD, where later ones have 112."], "first_starts_that_became_something_else_on_PET-MAD": {"AlBr* + 2 Br*": 44, "Al* + 3 Br*": 42, "AlBr2* + Br*": 20}, "outcome": "No minimum was found in which it stays whole. In rev-vdW-DF2 the lowest of its starts relaxed to AlBr* + 2 Br*.", "run_times": ["a search for a fragment's poses with the learned potential PET-MAD (68 atoms): 429 s on 16 vCPUs (AMD EPYC).", "relaxations with a learned potential, and not DFT (68 atoms): 19 s on one shared H100.", "rev-vdW-DF2 relaxation of a slab, 5 runs (64 to 68 atoms): 29 to 321 s each on 16 vCPUs (AMD EPYC, Intel Xeon).", "rev-vdW-DF2 single point on a slab, with a search for lower electronic states, 2 runs (64 atoms): 20 to 281 s each on 16 vCPUs (AMD EPYC).", "r²SCAN+rVV10 single point on a slab, with a search for lower electronic states (64 atoms): 166 s on 16 vCPUs (AMD EPYC).", "optB88-vdW single point on a slab, with a search for lower electronic states (64 atoms): 41 s on 16 vCPUs (AMD EPYC).", "RPBE single point on a slab, with a search for lower electronic states (64 atoms): 45 s on 16 vCPUs (AMD EPYC)."]}